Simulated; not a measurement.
{"series": "Capture at the (+1/0) level of B_C in 4H-SiC, alone and with a neighbouring defect", "what_changes": "the neighbour", "about": "These values are gathered from the members' own records, and the series may have further members that aren't given here. A pair of members is compared in the methods that have both. The methods disagree on it if two put it in opposite orders, each by more than any stated margin, and it's otherwise too close to tell if one is within that margin. Signs are counted likewise. A percentage is null where the mean size is within the margin. Agreement between methods doesn't show that they're right.", "quantities": [{"quantity": "the level above the valence band, in eV", "methods_and_checks": ["DFT, in supercells of 120 to 224 sites, with the screened hybrid HSE06, r²SCAN with 1/ε∞ of exact exchange (DD-r²SCAN), the middle-range hybrid HISS and plain r²SCAN. Each has its own band edges and its own curves, along the line between the two charges' minima. A small v is a vacancy. HSE06's levels passed their lab check, missing 55 measured ones, mostly in Si, Ge and GaN, by 0.13 eV on average (10% of the gap), while HISS's and r²SCAN's failed it. HSE06's differences within a host missed by 0.14 eV, nearly their own mean size, its only three in oxides were about 0.4 eV too shallow, and no gate oxide or silicon nitride was checked."], "members": [{"member": "B_C", "note": "It lies on the quasi-cubic site of C. Its own record has further notes. It's outside the gap in r²SCAN.", "DD-r²SCAN": 0.23, "r²SCAN": -0.09}, {"member": "B_C–v_C", "note": "It lies on the quasi-cubic site of C and the quasi-cubic site of C.", "HSE06": 1.95, "DD-r²SCAN": 2.04, "HISS": 2.31, "r²SCAN": 1.51}, {"member": "B_C–N_C", "note": "It lies on the hexagonal site of C and the quasi-cubic site of C. It's outside the gap in r²SCAN.", "DD-r²SCAN": 0.36, "HISS": 0.42, "r²SCAN": -0.01}, {"member": "B_C–O_C", "note": "It lies on the hexagonal site of C and the quasi-cubic site of C. Its own record has further notes.", "HSE06": 2.48, "DD-r²SCAN": 2.57, "HISS": 2.81, "r²SCAN": 2.05}, {"member": "B_C–O_i", "note": "It lies on the hexagonal site of C. 0 is never the stable charge. Its own record has further notes.", "DD-r²SCAN": 1.93, "HISS": 2.2, "r²SCAN": 1.41}, {"member": "B_C–F_C", "note": "It lies on the quasi-cubic site of C and the quasi-cubic site of C. +1 is never the stable charge. Its own record has further notes.", "HSE06": 1.31, "DD-r²SCAN": 1.49, "HISS": 1.65, "r²SCAN": 0.99}, {"member": "B_C–F_i", "note": "It lies on the quasi-cubic site of C. Its own record has further notes.", "HSE06": 0.52, "DD-r²SCAN": 0.67, "HISS": 0.75, "r²SCAN": 0.23}, {"member": "B_C–Si_C", "note": "It lies on the quasi-cubic site of C and the quasi-cubic site of C. Its own record has further notes.", "HSE06": 1.01, "DD-r²SCAN": 1.05, "HISS": 1.2, "r²SCAN": 0.6}, {"member": "B_C–P_C", "note": "It lies on the quasi-cubic site of C and the quasi-cubic site of C.", "HSE06": 0.42, "DD-r²SCAN": 0.56, "HISS": 0.64}, {"member": "B_C–P_Si", "note": "It lies on the quasi-cubic site of C and the quasi-cubic site of Si. Its own record has further notes. It's outside the gap in r²SCAN.", "DD-r²SCAN": 0.26, "r²SCAN": -0.09}, {"member": "B_C–S_C", "note": "It lies on the hexagonal site of C and the quasi-cubic site of C. Its own record has further notes.", "HSE06": 2.91, "DD-r²SCAN": 3.01, "HISS": 3.33, "r²SCAN": 2.41}, {"member": "B_C–Cl_C", "note": "It lies on the hexagonal site of C and the quasi-cubic site of C. Its own record has further notes.", "HSE06": 2.48, "DD-r²SCAN": 2.67, "HISS": 2.9, "r²SCAN": 2.06}, {"member": "B_C–Ge_Si", "note": "It lies on the hexagonal site of Si and the quasi-cubic site of C. Its own record has further notes. It's outside the gap in r²SCAN.", "DD-r²SCAN": 0.24, "HISS": 0.26, "r²SCAN": -0.08}, {"member": "As_Si–B_C", "note": "It lies on the quasi-cubic site of C and the quasi-cubic site of Si. Its own record has further notes. It's outside the gap in r²SCAN.", "HSE06": 0.08, "DD-r²SCAN": 0.23, "HISS": 0.26}]}, {"quantity": "the mean of the two charges' relaxation energies, in eV", "methods_and_checks": ["DFT, in supercells of 120 to 224 sites, with the screened hybrid HSE06, r²SCAN with 1/ε∞ of exact exchange (DD-r²SCAN), the middle-range hybrid HISS and plain r²SCAN. Each has its own band edges and its own curves, along the line between the two charges' minima. A small v is a vacancy. These missed their lab check: 20 in HSE06, mostly in GaN, were too large by 0.17 eV on average (53% of their mean), as an offset and not a factor, though changes within a host were good to 28%."], "members": [{"member": "B_C", "note": "It lies on the quasi-cubic site of C. Its own record has further notes.", "HSE06": 0.33, "DD-r²SCAN": 0.33, "HISS": 0.44}, {"member": "B_C–v_C", "note": "It lies on the quasi-cubic site of C and the quasi-cubic site of C.", "HSE06": 0.62, "DD-r²SCAN": 0.62, "HISS": 0.67, "r²SCAN": 0.56}, {"member": "B_C–N_C", "note": "It lies on the hexagonal site of C and the quasi-cubic site of C. HSE06's, DD-r²SCAN's and r²SCAN's rest on an extended curve.", "HSE06": 0.37, "DD-r²SCAN": 0.39, "HISS": 0.48}, {"member": "B_C–O_C", "note": "It lies on the hexagonal site of C and the quasi-cubic site of C. Its own record has further notes.", "HSE06": 0.6, "DD-r²SCAN": 0.7, "HISS": 0.76, "r²SCAN": 0.57}, {"member": "B_C–O_i", "note": "It lies on the hexagonal site of C. 0 is never the stable charge. Its own record has further notes.", "HSE06": 0.95, "HISS": 1.04, "r²SCAN": 0.89}, {"member": "B_C–F_C", "note": "It lies on the quasi-cubic site of C and the quasi-cubic site of C. +1 is never the stable charge. Its own record has further notes.", "HSE06": 0.9, "DD-r²SCAN": 0.91, "HISS": 1.03, "r²SCAN": 0.81}, {"member": "B_C–F_i", "note": "It lies on the quasi-cubic site of C. Its own record has further notes.", "HSE06": 0.55, "DD-r²SCAN": 0.57, "HISS": 0.68, "r²SCAN": 0.43}, {"member": "B_C–Si_C", "note": "It lies on the quasi-cubic site of C and the quasi-cubic site of C. Its own record has further notes.", "HSE06": 0.64, "DD-r²SCAN": 0.62, "HISS": 0.73}, {"member": "B_C–P_C", "note": "It lies on the quasi-cubic site of C and the quasi-cubic site of C.", "HSE06": 0.4, "DD-r²SCAN": 0.41, "HISS": 0.48, "r²SCAN": 0.31}, {"member": "B_C–P_Si", "note": "It lies on the quasi-cubic site of C and the quasi-cubic site of Si. Its own record has further notes. DD-r²SCAN's and r²SCAN's rest on an extended curve.", "HSE06": 0.35, "DD-r²SCAN": 0.37, "HISS": 0.46}, {"member": "B_C–S_C", "note": "It lies on the hexagonal site of C and the quasi-cubic site of C. Its own record has further notes. HSE06's, DD-r²SCAN's, HISS's and r²SCAN's rest on an extended curve.", "HSE06": 0.42, "DD-r²SCAN": 0.58, "HISS": 0.65, "r²SCAN": 0.44}, {"member": "B_C–Cl_C", "note": "It lies on the hexagonal site of C and the quasi-cubic site of C. Its own record has further notes.", "HSE06": 0.38, "DD-r²SCAN": 0.44, "HISS": 0.49, "r²SCAN": 0.35}, {"member": "B_C–Ge_Si", "note": "It lies on the hexagonal site of Si and the quasi-cubic site of C. Its own record has further notes.", "HSE06": 0.31, "DD-r²SCAN": 0.31, "HISS": 0.42}, {"member": "As_Si–B_C", "note": "It lies on the quasi-cubic site of C and the quasi-cubic site of Si. Its own record has further notes.", "HSE06": 0.32, "DD-r²SCAN": 0.33, "HISS": 0.44, "r²SCAN": 0.16}]}, {"quantity": "the classical barrier to capturing an electron, in eV, where the level is in the gap and the curves give one under 2.5", "methods_and_checks": ["DFT, in supercells of 120 to 224 sites, with the screened hybrid HSE06, r²SCAN with 1/ε∞ of exact exchange (DD-r²SCAN), the middle-range hybrid HISS and plain r²SCAN. Each has its own band edges and its own curves, along the line between the two charges' minima. A small v is a vacancy. These missed their lab check: half of 16 in HSE06 were 0.12 to 2.3 eV where the measured activation energy is under 0.09, so a high one doesn't show that the real capture is slow."], "members": [{"member": "B_C", "note": "It lies on the quasi-cubic site of C. Its own record has further notes. HSE06's is over 2.5."}, {"member": "B_C–v_C", "note": "It lies on the quasi-cubic site of C and the quasi-cubic site of C. HSE06's is 0.2 to 0.3, by where the extension begins. DD-r²SCAN's and r²SCAN's rest on an extended curve."}, {"member": "B_C–N_C", "note": "It lies on the hexagonal site of C and the quasi-cubic site of C. HSE06's is over 2.5."}, {"member": "B_C–O_C", "note": "It lies on the hexagonal site of C and the quasi-cubic site of C. Its own record has further notes. In HSE06 and r²SCAN the carrier moves to other atoms on the way to the conduction band, and the curves follow it.", "r²SCAN": 0.03}, {"member": "B_C–O_i", "note": "It lies on the hexagonal site of C. 0 is never the stable charge. Its own record has further notes. HSE06's is not found, as the level stops moving."}, {"member": "B_C–F_C", "note": "It lies on the quasi-cubic site of C and the quasi-cubic site of C. +1 is never the stable charge. Its own record has further notes. HSE06's is not found, as the level stops moving."}, {"member": "B_C–F_i", "note": "It lies on the quasi-cubic site of C. Its own record has further notes."}, {"member": "B_C–Si_C", "note": "It lies on the quasi-cubic site of C and the quasi-cubic site of C. Its own record has further notes. HSE06's is not found, as the level stops moving. DD-r²SCAN's and r²SCAN's rest on an extended curve."}, {"member": "B_C–P_C", "note": "It lies on the quasi-cubic site of C and the quasi-cubic site of C. HSE06's is over 2.5."}, {"member": "B_C–P_Si", "note": "It lies on the quasi-cubic site of C and the quasi-cubic site of Si. Its own record has further notes. HSE06's is over 2.5."}, {"member": "B_C–S_C", "note": "It lies on the hexagonal site of C and the quasi-cubic site of C. Its own record has further notes. HSE06's, DD-r²SCAN's, HISS's and r²SCAN's rest on an extended curve.", "HSE06": 0.0, "DD-r²SCAN": 0.0, "HISS": 0.02, "r²SCAN": 0.01}, {"member": "B_C–Cl_C", "note": "It lies on the hexagonal site of C and the quasi-cubic site of C. Its own record has further notes. HSE06's is not found, as the level stops moving."}, {"member": "B_C–Ge_Si", "note": "It lies on the hexagonal site of Si and the quasi-cubic site of C. Its own record has further notes. HSE06's is over 2.5."}, {"member": "As_Si–B_C", "note": "It lies on the quasi-cubic site of C and the quasi-cubic site of Si. Its own record has further notes. HSE06's is over 2.5."}]}, {"quantity": "the classical barrier to capturing a hole, in eV, where the level is in the gap and the curves give one under 2.5", "methods_and_checks": ["DFT, in supercells of 120 to 224 sites, with the screened hybrid HSE06, r²SCAN with 1/ε∞ of exact exchange (DD-r²SCAN), the middle-range hybrid HISS and plain r²SCAN. Each has its own band edges and its own curves, along the line between the two charges' minima. A small v is a vacancy. These missed their lab check: half of 16 in HSE06 were 0.12 to 2.3 eV where the measured activation energy is under 0.09, so a high one doesn't show that the real capture is slow."], "members": [{"member": "B_C", "note": "It lies on the quasi-cubic site of C. Its own record has further notes.", "HSE06": 0.04, "DD-r²SCAN": 0.0, "HISS": 0.02}, {"member": "B_C–v_C", "note": "It lies on the quasi-cubic site of C and the quasi-cubic site of C."}, {"member": "B_C–N_C", "note": "It lies on the hexagonal site of C and the quasi-cubic site of C. HSE06's and DD-r²SCAN's rest on an extended curve.", "HSE06": 0.01, "DD-r²SCAN": 0.0, "HISS": 0.0}, {"member": "B_C–O_C", "note": "It lies on the hexagonal site of C and the quasi-cubic site of C. Its own record has further notes. HSE06's is over 2.5."}, {"member": "B_C–O_i", "note": "It lies on the hexagonal site of C. 0 is never the stable charge. Its own record has further notes. r²SCAN's rests on an extended curve.", "r²SCAN": 0.04}, {"member": "B_C–F_C", "note": "It lies on the quasi-cubic site of C and the quasi-cubic site of C. +1 is never the stable charge. Its own record has further notes. HSE06's, DD-r²SCAN's, HISS's and r²SCAN's rest on an extended curve.", "HSE06": 0.03, "DD-r²SCAN": 0.07, "HISS": 0.07, "r²SCAN": 0.0}, {"member": "B_C–F_i", "note": "It lies on the quasi-cubic site of C. Its own record has further notes. HSE06's, DD-r²SCAN's, HISS's and r²SCAN's rest on an extended curve.", "HSE06": 0.0, "DD-r²SCAN": 0.01, "HISS": 0.01, "r²SCAN": 0.02}, {"member": "B_C–Si_C", "note": "It lies on the quasi-cubic site of C and the quasi-cubic site of C. Its own record has further notes.", "r²SCAN": 0.04}, {"member": "B_C–P_C", "note": "It lies on the quasi-cubic site of C and the quasi-cubic site of C. HSE06's and DD-r²SCAN's rest on an extended curve.", "HSE06": 0.0, "DD-r²SCAN": 0.03, "HISS": 0.02, "r²SCAN": 0.02}, {"member": "B_C–P_Si", "note": "It lies on the quasi-cubic site of C and the quasi-cubic site of Si. Its own record has further notes. DD-r²SCAN's and HISS's rest on an extended curve.", "HSE06": 0.04, "DD-r²SCAN": 0.0, "HISS": 0.01}, {"member": "B_C–S_C", "note": "It lies on the hexagonal site of C and the quasi-cubic site of C. Its own record has further notes."}, {"member": "B_C–Cl_C", "note": "It lies on the hexagonal site of C and the quasi-cubic site of C. Its own record has further notes. HSE06's, DD-r²SCAN's, HISS's and r²SCAN's rest on an extended curve."}, {"member": "B_C–Ge_Si", "note": "It lies on the hexagonal site of Si and the quasi-cubic site of C. Its own record has further notes.", "HSE06": 0.03, "DD-r²SCAN": 0.0, "HISS": 0.01}, {"member": "As_Si–B_C", "note": "It lies on the quasi-cubic site of C and the quasi-cubic site of Si. Its own record has further notes. DD-r²SCAN's rests on an extended curve.", "HSE06": 0.04, "DD-r²SCAN": 0.0, "HISS": 0.01}]}]}